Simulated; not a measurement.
{"formula": "Na3YbCl6", "space_group": "R3", "property": "electric field gradients and quadrupole couplings", "method": {"name": "r²SCAN+rVV10", "program": "dft", "known_error": "In our tests on 74 crystals, none a known magnet or with a U, 83 quadrupole couplings lay typically 10% from the measured ones, but small ones can be far off, and in four salts with nearly degenerate d orbitals Fe's Mössbauer splittings were mostly 1.6 to 3 times too large."}, "notes": ["The gradients are for atoms at rest. Vzz is the tensor's principal value of largest size. A coupling is the size of eQVzz/h, for the isotope's tabulated quadrupole moment Q (Stone, IAEA, INDC(NDS)-0833, 2021). A site's number counts its element's sites in the structure's order.", "Spin–orbit coupling is left out, which can move the gradients at and beside Yb. In our tests it moved some heavy elements' by next to nothing, and Bi's in Bi₂Se₃ by over half.", "The gradients are those of the magnetic state, whose order, uneven filling of the orbitals or slight distortion can give a site a gradient or an asymmetry that the structure's symmetry forbids. Where it makes a site's atoms differ, the largest is given. An NQR line leaves out the hyperfine field of that order, which would split it.", "The remaining notes are on the crystal's structure and ground state.", "r²SCAN binds trivalent Yb too weakly, by about 0.6 eV for each Yb atom beyond its usual error, and divalent YbCl₂ by 0.4, in our tests against measurement. It also puts Yb's filled 4f levels too high, which narrows the gap of a compound of divalent Yb or closes it.", "Beside the open 4f shell of trivalent Ce, Eu or Yb, the gap in r²SCAN+rVV10 usually opens at the 4f levels, and was 4 to 8 times too narrow in our tests on five oxides.", "With spin–orbit coupling a gap in r²SCAN+rVV10 is usually too narrow, so it needn't be nearer the real one than the gap without.", "r²SCAN+rVV10 can choose the wrong magnetic order, or give one to a crystal that really has none."], "caution": "The crystal's structure or ground state is in some doubt; see the notes after the results.", "values": {"sites": {"Na1": {"Vzz_1e21_V_per_m2": 0.28, "asymmetry": 0.0, "isotope": "23Na", "quadrupole_coupling_size_MHz": 0.707, "highest_NQR_line_MHz": 0.353}, "Na2": {"Vzz_1e21_V_per_m2": 0.132, "asymmetry": 0.0, "isotope": "23Na", "quadrupole_coupling_size_MHz": 0.332, "highest_NQR_line_MHz": 0.166}, "Na3": {"Vzz_1e21_V_per_m2": 0.24, "asymmetry": 0.0, "isotope": "23Na", "quadrupole_coupling_size_MHz": 0.608, "highest_NQR_line_MHz": 0.304}, "Yb": {"Vzz_1e21_V_per_m2": null}, "Cl1": {"Vzz_1e21_V_per_m2": 4.51, "asymmetry": 0.46, "Vzz_axis": "towards a neighbouring Yb", "isotope": "35Cl", "quadrupole_coupling_size_MHz": 8.9, "highest_NQR_line_MHz": 4.6}, "Cl2": {"Vzz_1e21_V_per_m2": 3.95, "asymmetry": 0.56, "Vzz_axis": "towards a neighbouring Yb", "isotope": "35Cl", "quadrupole_coupling_size_MHz": 7.8, "highest_NQR_line_MHz": 4.1}}}, "structure": {"cell": {"a": 6.881, "c": 18.278}, "sites": [["Na", "3a", 0, 0, 0], ["Na", "3a", 0, 0, 0.1988], ["Na", "3a", 0, 0, 0.4925], ["Yb", "3a", 0, 0, 0.6915], ["Cl", "9b", 0.0325, 0.3361, 0.7657], ["Cl", "9b", 0.0385, 0.6735, 0.2698]], "relaxed_in": "r²SCAN+rVV10", "starting_structure": "a guess, made by putting other elements into another crystal's structure, and relaxing or resizing it with learned potentials"}, "ground_state": {"method": "r²SCAN+rVV10", "program": "dft", "energy_above_hull_meV_per_atom": 0, "magnetic_order": "antiferromagnetic", "kind_of_order_is_decided_in_this_method": false}, "notes_on_the_results": {"notes": ["In 10²¹ V/m², Vzz comes out as −1.4 (asymmetry 0.00) at Yb. That isn't given as a value, since the f shell may be partly filled, and this calculation can't be relied on for which of its orbitals are filled.", "By Löwdin's projections, Cl1's p orbital along the axis of Vzz holds 1.82 electrons, and the two across it 1.88 each on average; Cl2's p orbital along the axis of Vzz holds 1.83 electrons, and the two across it 1.88 each on average. These counts move charge from anions to cations, so they compare only between sites with like neighbours, and to about 0.03 electron. In our tests an imbalance of under 0.2 electron followed the gradient poorly.", "The remaining notes are on the crystal's structure and ground state.", "The magnetic order is undecided, since the lowest states are too close to rank with confidence.", "The gap depends on the order: in r²SCAN+rVV10 and on the same k-points, another state, with a net moment of 1.0 μB per formula unit, has a gap that is 0.08 eV narrower."]}, "run_times": {"this_property": ["r²SCAN+rVV10 single point with electric field gradients (20 atoms, 98 k-points, spin-polarised): 1.8 min on 16 vCPUs (Intel Xeon).", "r²SCAN+rVV10 single point (20 atoms, 98 k-points, spin-polarised): 45 s on 16 vCPUs (AMD EPYC).", "Together these used 41 vCPU-minutes."]}}